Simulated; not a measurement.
{"formula": "MgZr(SO4)3", "space_group": "R3c", "property": "second-order optical susceptibility", "method": {"name": "r²SCAN perturbation theory to third order, for the electrons at low frequency with the ions held", "program": "The DFT code, with our own scripts for the figures over directions", "known_error": "In our tests on 17 crystals with gaps over 1.5 eV in r²SCAN, a main entry was typically 15% from the one measured with infrared light and at worst 3 times it, in NaNO₂, and small entries were far rougher."}, "notes": ["The response has local fields but no excitons, and keeps r²SCAN's own gap, which is about 4.8 eV on its k-mesh, though a mesh can miss the band edges.", "d is half of χ⁽²⁾, in Voigt's notation with x along a and z along c. Symmetry, and Kleinman's at low frequency, gives the entries that aren't listed, and all change sign in the inverted crystal.", "A powder's d is Kurtz and Perry's root mean square over orientations, which ignores phase matching. The largest d is a size, without its sign.", "Miller's ratio is the powder's d over the cube of the mean linear susceptibility.", "The remaining notes are on the crystal's structure and ground state.", "The gap in r²SCAN is typically 20 to 30% too narrow, by our tests."], "structure": {"cell": {"a": 8.748, "c": 22.494}, "sites": [["Mg", "6a", 0, 0, -0.001], ["Zr", "6a", 0, 0, 0.2116], ["S", "18b", 0.0112, 0.2922, 0.1026], ["O", "18b", 0.0264, 0.2077, 0.7625], ["O", "18b", 0.0325, 0.2071, 0.0507], ["O", "18b", 0.1548, 0.4639, 0.8232], ["O", "18b", 0.1613, 0.4651, 0.1124]], "relaxed_in": "r²SCAN", "starting_structure": "a calculated one from the Materials Project"}, "values": {"powder_d_pm_per_V": 1.01, "largest_d_with_pump_and_harmonic_polarised_alike_pm_per_V": 1.39, "light_polarised_for_that_d": "at θ = 69° from z and φ = −30° from x", "d_pm_per_V": {"d33": -1.32, "d22": 0.9, "d31": 0.76}, "refractive_indices_for_light_polarised": {"across c": 1.602, "along c": 1.581}, "miller_ratio_pm_per_V": 0.273}, "ground_state": {"method": "r²SCAN", "program": "dft", "energy_above_hull_meV_per_atom": 0, "magnetic_order": "none"}, "run_times": {"this_property": ["r²SCAN DFPT Raman tensors and χ⁽²⁾ with their ground state (34 atoms, 2×2×2 k-mesh, further k-points of its own for the field's response): 64 s on 16 vCPUs (AMD EPYC)."]}}